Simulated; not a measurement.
{"formula": "Ti4NiN2", "space_group": "Cmcm", "property": "relaxed structure and formation energy", "method": {"name": "r²SCAN", "program": "dft", "known_error": "On compounds other than oxides and halides in our tests, it missed measured formation enthalpies by 0.06 eV per atom and volumes by 1.6% on average. Its competing phases and elements may have used any of our builds. Put on one zero, their energies agreed within 0.13 meV per atom in nine of ten, but about one magnetic run in fifty ended in another state."}, "notes": ["A learned potential took the relaxation's first steps, and DFT finished it. No distortion of lower symmetry was looked for, except any that an order of spins or orbitals brings, so the crystal may be unstable against one.", "The hull is built from a list of measured and predicted phases of these elements, in the same method. Most of those were relaxed by a learned potential and then loosely by DFT, which in a few left the potential's cell as it was.", "In our tests the cohesive energies of 22 transition metals missed by 0.4 eV per atom on average, and a compound carries its elements' errors in proportion.", "The states at the Fermi level are averaged over about 0.1 eV.", "A label such as Ti1 counts that element's sites, in the structure's order.", "The formation energy is relative to ω-Ti (lower in r²SCAN than its usual form), ferromagnetic fcc Ni and N₂ molecules.", "Our list of phases has no other structure of this formula, so none was compared."], "structure": {"cell": {"a": 3.026, "b": 10.145, "c": 10.732}, "sites": [["Ti", "4a", 0, 0, 0], ["Ti", "4c", 0, 0.4263, 0.25], ["Ti", "8f", 0, 0.2644, 0.6092], ["Ni", "4c", 0, 0.1111, 0.25], ["N", "8f", 0, 0.3656, 0.0601]], "relaxed_in": "r²SCAN", "before_relaxation": {"source": "a calculated one from the Alexandria database", "space_group": "Cmcm", "cell": {"a": 3.043, "b": 10.187, "c": 10.796}, "sites": [["Ti", "4a", 0, 0, 0], ["Ti", "4c", 0, 0.4255, 0.25], ["Ti", "8f", 0, 0.2642, 0.6081], ["Ni", "4c", 0, 0.1114, 0.25], ["N", "8f", 0, 0.3658, 0.0607]]}}, "values": {"formation_energy_eV_per_atom": -1.333, "energy_above_hull_meV_per_atom": 0, "cohesive_energy_eV_per_atom": 6.04, "band_gap_eV": 0.0, "states_at_fermi_level_per_eV_per_atom": 0.58, "unenhanced_sommerfeld_coefficient_mJ_per_K2_per_mol_of_atoms": 1.37, "density_g_per_cm3": 5.61, "volume_Å3_per_atom": 11.77, "magnetic_order": "none", "dimensions_of_bonding": 3, "is_polar": false, "nearest_neighbours_Å": {"Ti–N": 2.08, "Ti–Ni": 2.41}, "neighbours": {"Ti1": "4 N at 2.14 Å, 2 Ni at 2.91 Å and 12 Ti at 2.93 to 3.17 Å", "Ti2": "2 N at 2.13 Å (146° apart), 2 Ni at 2.41 Å and 10 Ti (4 at 2.88, 2 at 3.03 and 4 at 3.17 Å)", "Ti3": "3 N (2 at 2.08 and 1 at 2.09 Å), 2 Ni at 2.48 Å and 10 Ti at 2.81 to 3.06 Å", "Ni": "8 Ti (2 at 2.41, 4 at 2.48 and 2 at 2.91 Å)", "N": "6 Ti at 2.08 to 2.14 Å [NTi₆ octahedron, angles 85 to 96°]"}, "shortest_distances_of_other_pairs_Å": {"Ni–Ni": 3.03}, "lowest_mixture_of_other_formulas": [{"formula": "Ti4Ni2N", "space_group": "Fd-3m", "share_of_atoms": 0.5, "formation_energy_eV_per_atom": -0.895, "structure_is_by_analogy": true}, {"formula": "Ti6N5", "space_group": "C2/m", "share_of_atoms": 0.393, "formation_energy_eV_per_atom": -1.854, "structure_is_from": "Alexandria"}, {"formula": "Ti2N", "space_group": "P4_2/mnm", "share_of_atoms": 0.107, "formation_energy_eV_per_atom": -1.458, "structure_is_from": "the Materials Project"}], "energy_above_that_mixture_meV_per_atom": -1}, "notes_on_the_results": {"notes": ["Through its 4 N, Ti1 shares edges with 4 Ti, and corners with 12 Ti (Ti–N–Ti 93 to 177°). Through its 2 N, Ti2 shares corners with 10 Ti (Ti–N–Ti 87 to 167°). Through its 3 N, Ti3 shares edges with 3 Ti, and corners with 9 Ti (Ti–N–Ti 87 to 177°). That count leaves out Ni.", "The relaxed crystal is itself among the listed phases, one from Alexandria.", "No lower state came from starting with parallel or opposed spins."]}, "run_times": {"relaxation_and_ground_state": ["The learned potential PET-OMat, first guess at the structure, which DFT may not use (14 atoms): 11 s on 4 vCPUs (AMD EPYC).", "r²SCAN single point, 6 runs (14 atoms): from 9 s (192 k-points, light settings) to 23 s (192 k-points, spin-polarised, light settings) on 4 vCPUs (AMD EPYC), summing to 2.0 min.", "r²SCAN single point, 5 runs: from 12 s (14 atoms, 576 k-points) to 28 s (28 atoms, 96 k-points, spin-polarised, light settings) on 16 vCPUs (AMD EPYC), summing to 1.8 min.", "r²SCAN relaxation (14 atoms, 240 k-points, 7 steps): 14 s on 16 vCPUs (AMD EPYC).", "r²SCAN single point with band energies (14 atoms, 324 k-points, bands at 274 k-points): 15 s on 16 vCPUs (AMD EPYC).", "Together these used 46 vCPU-minutes."]}}